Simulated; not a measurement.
{"stack_from_the_bottom_up": "Mo(110) | OsAl(110)", "subject": "The electrical resistance and the adhesion of a clean, sharp join of two conductors, as at the floor of a via in a chip's wiring.", "series": ["Sharp joins with Mo(110) (what changes is the other conductor, and with it the match of the lattices)", "Sharp joins with OsAl(110) (what changes is the other conductor, and with it the match of the lattices)"], "method": {"structure": "Plane-wave PAW r²SCAN in our DFT code, at 0 K, with a smooth cutoff centred on 540 eV and no spin–orbit coupling. The slab has 40 atoms and 27 Å², with vacuum beyond it and a dipole correction. Its crystals share one plane lattice, at which each bulk was relaxed along the normal. Each lead's outer planes keep that bulk's spacing, and the upper ones move as one block. The rest was relaxed with 30 k-points in the plane and 0.2 eV of Gaussian smearing, without spin.", "search": "The learned potentials PET-MAD-XS and PET-MAD proposed forms, in 360 relaxations and short anneals. Those varied each crystal's translation and twin, and the number of each lead's atoms at its face (by whole formula units), which come from or go to its bulk. 2 of 2 independent searches ended within 0.01 J/m² of PET-MAD's lowest. r²SCAN relaxed 1 form, and the lowest that kept both leads' crystals whole is given. The faces, their terminations and orientation, and the repeat were chosen, and not searched. The interfaces were kept sharp, so mixing and reaction weren't tried.", "resistance": "Landauer transmission at zero bias between two semi-infinite perfect crystals, from plane-wave PAW DFT in our DFT code, in r²SCAN, PBEsol, LAK (the meta-GGA of Lebeda, Aschebrock and Kümmel) and PBEsol+SOC (with spin–orbit coupling), all on one structure. The junction's potential comes from a slab of 80 atoms, with about 15 Å or more of each crystal, k-points that span 38 Å or more, a Gaussian smearing of 0.1 eV and no search for lower electronic states. Each crystal's potential comes from a bulk run of its own. The plane waves fade out smoothly around 540 eV in r²SCAN, 330 eV in PBEsol, 570 eV in LAK and 330 eV in PBEsol+SOC. The conductance per area, G, is averaged over the electrons' energies at 300 K, with the atoms at rest, and is summed over 164 inequivalent k-points in r²SCAN, on a fixed mesh of 18×18. With G₁ and G₂ the perfect crystals' ballistic conductances, the specific resistance is 1/G − (1/G₁ + 1/G₂)/2, a formula that takes the arriving electrons' directions to be randomised. 1 fΩ m² is 10⁻¹⁵ Ω m².", "adhesion": "The work of adhesion parts two materials. A bare lead is left with a perfect, pure face, for which any atoms come from or go to its bulk. Each half keeps the stack's plane lattice, and was shaken and relaxed by r²SCAN, with no search for reconstructions. The energies are single points with 62 k-points and 0.15 eV of smearing, extrapolated to none, each with a search for lower electronic states, which tries other magnetic orders in r²SCAN only. PBEsol and RPBE use r²SCAN's structures, scaled evenly to their own mean volume of the two leads."}, "checks_and_errors": {"resistance": "This method missed its lab check. On sharp joins of 27 pairs of elemental metals, the main method differed from the resistances measured in cold, mostly sputtered multilayers by a factor of 1.8 on average, with 16 too high, and several off by over threefold. A magnet counted by a quarter of the sum of its two spins' resistances. Without the 4 pairs that mix most in those samples the mean factor was 1.6. Where two pairs' measurements differ by over 75%, it ordered them rightly 83% of the time. Through a layer of h-BN it was many orders of magnitude under the one measurement, whose transferred sheet may not have been in clean contact. We found no usable measurement for a conducting liner, a residue or a compound's join. As a second code, SIESTA with TBtrans repeated 88 of our smaller junctions in PBEsol, on the same structures and by the same formula. Of those, 53 had a liner or residue, and 81 were drawn at random. It gave no result on 2 more. It hadn't finished 2 more. Our DFT code's whole resistance differed from SIESTA's by a median 1.9%, and by at most 17%.", "adhesion": "Works of adhesion missed our lab check, on 12 similar pairs, nearly all with Cu. Clean cells at 0 K differed from the measurements, most of which were made hot, by 99% of their size on average (10 too high).", "our_tests_of_these_stacks": "In 12 stacks, longer leads with refined k-points moved the resistance by under 4%, but by 9% through graphene. In eight, denser k-points moved the work by under 1%. Relaxing 4 Å more of each lead moved the work by up to 3%, and the resistance by up to 4% in six joins and by 5, 9 and 21% through three crystalline films. In 12 joins drawn at random, a search of twice the effort from another seed found a form over 0.01 J/m² lower once, by 0.02 J/m². Another orientation can change both values far more. ", "limits": "A real join is often rough, mixed or contaminated. A small repeat has no widely spaced misfit dislocations, and fixes the crystals' orientation and strain."}, "layers_in_r²SCAN": {"lower Mo": {"crystal": "bcc", "surface_cells": 4, "principal_strains_in_the_plane_percent": [-2.4, -2.4], "strain_along_the_normal_percent": 2.2}, "upper OsAl": {"crystal": "CsCl type", "surface_cells": 2, "principal_strains_in_the_plane_percent": [2.6, 2.6], "strain_along_the_normal_percent": -1.7, "least_angle_between_its_closest_rows_and_those_of_the_crystal_below_deg": 0}, "atoms_added_to_the_lower_and_the_upper_lead's_perfect_face": [0, 0]}, "resistance": {"by_method": {"r²SCAN": {"specific_resistance_fOhm_m2": 2.83, "conductance_per_fOhm_m2": 0.2759, "perfect_crystal's_ballistic_conductance_per_fOhm_m2": {"lower Mo": 1.23, "upper OsAl": 1.28}, "percent_of_channels_reflected": {"lower Mo": 77.6, "upper OsAl": 78.5}, "percent_that_must_reflect_for_want_of_a_channel_at_the_same_wavevector_of_this_cell": {"lower Mo": 19.0, "upper OsAl": 22.0}, "change_in_the_resistance_on_every_other_k_point_percent": 2.7}, "PBEsol": {"specific_resistance_fOhm_m2": 2.65, "conductance_per_fOhm_m2": 0.291, "perfect_crystal's_ballistic_conductance_per_fOhm_m2": {"lower Mo": 1.26, "upper OsAl": 1.29}, "percent_of_channels_reflected": {"lower Mo": 76.9, "upper OsAl": 77.4}, "percent_that_must_reflect_for_want_of_a_channel_at_the_same_wavevector_of_this_cell": {"lower Mo": 20.0, "upper OsAl": 22.0}, "change_in_the_resistance_on_every_other_k_point_percent": 1.8}, "LAK": {"specific_resistance_fOhm_m2": 3.1, "conductance_per_fOhm_m2": 0.2555, "perfect_crystal's_ballistic_conductance_per_fOhm_m2": {"lower Mo": 1.19, "upper OsAl": 1.27}, "percent_of_channels_reflected": {"lower Mo": 78.5, "upper OsAl": 79.9}, "percent_that_must_reflect_for_want_of_a_channel_at_the_same_wavevector_of_this_cell": {"lower Mo": 20.0, "upper OsAl": 25.0}, "change_in_the_resistance_on_every_other_k_point_percent": -0.3}, "PBEsol+SOC": {"specific_resistance_fOhm_m2": 2.71, "conductance_per_fOhm_m2": 0.2832, "perfect_crystal's_ballistic_conductance_per_fOhm_m2": {"lower Mo": 1.25, "upper OsAl": 1.18}, "percent_of_channels_reflected": {"lower Mo": 77.3, "upper OsAl": 75.9}, "percent_that_must_reflect_for_want_of_a_channel_at_the_same_wavevector_of_this_cell": {"lower Mo": 26.0, "upper OsAl": 22.0}, "change_in_the_resistance_on_every_other_k_point_percent": -1.2}}, "range_across_methods_as_percent_of_their_mean": 15.8, "what_it_adds_to_a_via_of_10_by_10_nm_in_r²SCAN_ohm": 28.3, "specific_resistance_if_the_join_scattered_every_electron_at_random_from_r²SCAN's_leads_fOhm_m2": 0.797}, "adhesion": {"lower Mo | upper OsAl": {"work_of_adhesion_J_m2": {"r²SCAN": 5.86, "PBEsol": 5.95, "RPBE": 5.03}, "work_functions_of_the_parted_faces_in_r²SCAN_eV": {"lower half": 4.72, "upper half": 4.98}}}, "with_copper_for_comparison": {"Cu(111) | Mo(110)": {"specific_resistance_fOhm_m2": {"r²SCAN": 1.46, "PBEsol": 1.39, "LAK": 1.53}, "work_of_adhesion_J_m2": {"r²SCAN": 3.58, "PBEsol": 3.82, "RPBE": 2.85}}, "Cu(111) | OsAl(110)": {"specific_resistance_fOhm_m2": {"r²SCAN": 1.07, "PBEsol": 1.05, "LAK": 1.12, "PBEsol+SOC": 1.09}, "work_of_adhesion_J_m2": {"r²SCAN": 3.47, "PBEsol": 3.64, "RPBE": 2.73}}}, "bonds_and_charges_in_r²SCAN": {"lower Mo | upper OsAl": {"spacing_of_the_two_first_layers_A": 2.2, "their_ranges_of_heights_A": [0.11, 0.09], "pairs_of_the_two_materials": {"Mo-Al": {"shortest_A": 2.77, "within_3.19_A": {"per_nm2": 29.9, "mean_A": 2.93}}, "Mo-Os": {"shortest_A": 2.6, "within_3.47_A": {"per_nm2": 29.9, "mean_A": 2.85}}}, "atoms_at_the_interface": {"lower Mo": {"Mo": {"atoms": 4}}, "upper OsAl": {"Al": {"atoms": 2}, "Os": {"atoms": 2}}}}, "the leads' deeper relaxed planes": {"lower Mo": {"Mo": {"atoms": 8}}, "upper OsAl": {"Al": {"atoms": 4}, "Os": {"atoms": 4}}}}, "notes": ["r²SCAN found moments of up to 0.5 μB in the upper half, counting the slab's far faces. The other methods' single points lost them, so those moments may be an artefact of r²SCAN."], "structure": {"about": "The relaxed slab. Its first 8 atoms and its next 8 are perfect crystal, which the lower and the upper lead continue.", "cell_A": [[5.3247, 0.0, 0.0], [-1.7749, 5.0201, 0.0], [0.0, 0.0, 33.0]], "atoms_A": [["Mo", 0.0, 0.0, 8.777], ["Mo", -0.887, 2.51, 8.777], ["Mo", 2.662, 0.0, 8.777], ["Mo", 1.775, 2.51, 8.777], ["Mo", 0.887, 1.255, 6.5], ["Mo", 0.0, 3.765, 6.5], ["Mo", 3.55, 1.255, 6.5], ["Mo", 2.662, 3.765, 6.5], ["Al", 2.667, 3.756, 24.068], ["Al", 0.892, 1.246, 24.068], ["Os", 3.555, 1.246, 24.068], ["Os", 0.005, 3.756, 24.068], ["Al", 0.892, 5.011, 26.152], ["Al", -0.882, 2.501, 26.152], ["Os", 1.78, 2.501, 26.152], ["Os", -1.77, 5.011, 26.152], ["Mo", 0.889, 1.25, 15.661], ["Mo", 0.001, 3.76, 15.548], ["Mo", 3.551, 1.25, 15.548], ["Mo", 2.664, 3.76, 15.661], ["Mo", 1.776, 2.507, 13.303], ["Mo", 2.663, -0.003, 13.354], ["Mo", -0.887, 2.507, 13.354], ["Mo", 0.001, -0.003, 13.303], ["Mo", 2.663, 3.763, 11.074], ["Mo", 3.55, 1.253, 11.033], ["Mo", 0.0, 3.763, 11.033], ["Mo", 0.888, 1.253, 11.074], ["Al", 0.89, 5.014, 17.854], ["Al", -0.885, 2.504, 17.854], ["Os", 1.777, 2.504, 17.765], ["Os", -1.772, 5.014, 17.765], ["Al", 0.891, 1.248, 19.949], ["Al", 2.666, 3.758, 19.949], ["Os", 0.003, 3.758, 19.894], ["Os", 3.553, 1.248, 19.894], ["Al", -0.883, 2.502, 21.981], ["Al", 0.891, 5.012, 21.981], ["Os", -1.771, 5.012, 22.024], ["Os", 1.779, 2.502, 22.024]]}, "run_times": ["r²SCAN relaxation of a bulk crystal, in our DFT code (1 atoms): 4 s on 8 vCPUs (AMD EPYC).", "r²SCAN relaxation of a bulk crystal, in our DFT code (2 atoms): 5 s on 16 vCPUs (AMD EPYC).", "r²SCAN relaxation of the bulk crystals on their common plane lattice, in our DFT code (2 atoms): 43 s on 16 vCPUs (Intel Xeon).", "search for the stack's forms with the learned potentials PET-MAD-XS and PET-MAD, 2 runs (40 atoms): 176 to 177 s each on 16 vCPUs (AMD EPYC).", "r²SCAN relaxation of the stack, in our DFT code (40 atoms): 75 s on 16 vCPUs (AMD EPYC).", "r²SCAN single point, in our DFT code, 4 runs (20 to 40 atoms): 446 to 854 s each on 16 vCPUs (Intel Xeon).", "r²SCAN relaxation of one of the parted halves, in our DFT code, 3 runs (20 atoms): 49 to 133 s each on 16 vCPUs (AMD EPYC, Intel Xeon).", "PBEsol relaxation of a bulk crystal, in our DFT code (1 atoms): 7 s on 8 vCPUs (AMD EPYC).", "PBEsol relaxation of a bulk crystal, in our DFT code (2 atoms): 9 s on 16 vCPUs (AMD EPYC).", "PBEsol single point, in our DFT code, 3 runs (20 to 40 atoms): 92 to 282 s each on 16 vCPUs (AMD EPYC, Intel Xeon).", "RPBE relaxation of a bulk crystal, in our DFT code (1 atoms): 6 s on 8 vCPUs (AMD EPYC).", "RPBE relaxation of a bulk crystal, in our DFT code (2 atoms): 9 s on 16 vCPUs (AMD EPYC).", "RPBE single point, in our DFT code, 3 runs (20 to 40 atoms): 110 to 748 s each on 16 vCPUs (AMD EPYC, Intel Xeon).", "r²SCAN transmission in our DFT code (80 atoms): 35 s on one H100.", "PBEsol transmission in our DFT code (80 atoms): 27 s on one H100.", "LAK transmission in our DFT code (80 atoms): 46 s on one H100.", "PBEsol+SOC transmission in our DFT code (80 atoms): 104 s on one H100."]}